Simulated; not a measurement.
{"compound": "Cu2(C11H23N2O)2", "formula": "C22H46Cu2N4O2", "g_per_mol": 525.7, "ligands_with_charges_guessed_from_their_bond_lengths": {"C11H23N2O": "CC(C)N=C([N-]C(C)C)OC(C)(C)C, bound by 2 N to 2 metal atoms"}, "crystal": "The start is a measured structure (at 150 K, Willcocks et al., 2013, doi:10.1039/c3dt00104k; COD 7022572). As it's used here, it's in Pbca and is made of molecules, with 4 C22H46Cu2N4O2 in a primitive cell.", "method": "Plane-wave PAW DFT in VASP 6.6.1, at 520 eV, without spin–orbit coupling. rev-vdW-DF2 relaxed the crystal, with its cell and in its starting symmetry unless a mode at Γ proved clearly unstable, and the free molecule. r²SCAN-D4, r²SCAN+rVV10 and, in all but the dearest crystals, PBE0-D4 are single points on those structures. The compound is taken to stay this crystal and to evaporate whole: melting, other crystal forms, the loss of a ligand and decomposition weren't calculated, so a value doesn't show that it can be sublimed. Each molecule is in a cube that keeps it over 9 Å from its images, with a dipole correction. The crystal's k-mesh is 2×2×1 for its energies, in a primitive cell of 10.8×12.8×18.2 Å, and repeats over at least 10.5 Å for its relaxation. PBE0's exact exchange is cut off at 7 Å in both phases. No other size of molecule was tried in the vapour. Every method shares rev-vdW-DF2's harmonic vibrations. The crystal has no thermal expansion or disorder, which overstates the entropy of sublimation and the pressure. The gas is ideal, with one conformer and any mirror image. Above its melting point the real pressure is the liquid's, which is lower. The vibrations come from finite differences, of 0.015 Å in the gas and 0.015 Å in the crystal, in a cell of 304 atoms at one k-point, with Phonopy and no dipole–dipole correction. Imaginary modes count as real, and none as under 8 cm⁻¹. By our own approximation, each group that can turn has a weak further spring, so that its entropy tends to a free rotor's and doesn't grow without limit.", "known_errors": ["In a check against measurements, rev-vdW-DF2 met our marks for enthalpies and temperatures, but missed our mark for changes between like compounds. They're mostly halides, carbonyls, cyclopentadienyls and β-diketonates, with no amide or alkoxide. Some vibrations, single points and gases' shapes were redone after its first scores.", "On 69 measured crystals the enthalpy's mean error was 13% in rev-vdW-DF2, 13% in r²SCAN-D4, 19% in r²SCAN+rVV10 and 11% in PBE0-D4, with biases of +8%, +3%, +17% and +3%. Part of that is the measurements', as two of one compound differ by 13% on average, in the 39 that have several. In rev-vdW-DF2 the change between 92 like pairs was off by 14 kJ/mol (81% of its mean size), with the right sign in 40 of the 53 changes of 10 kJ/mol or more.", "On 29, the kelvins at which a measured pressure is reached were off by 8%, 12%, 8% and 12%, in that order of methods, and the pressures by a mean 1.0, 1.6, 1.0 and 1.7 powers of ten. For the 16 metal-organics, hypothetical packings included, log10 of the calculated pressure over the measured one averaged +1.2, +1.9, +0.1 and +2.4, and 9 M(acac)3's entropies of sublimation were 12 to 20% too high, which r²SCAN+rVV10's high enthalpies offset.", "Hypothetical packings were off by 24% in 25 enthalpies and 15% in 6 temperatures, in rev-vdW-DF2. The worst temperature, ZrBr4's, was off by -44%.", "A second DFT program, our DFT code, repeated 44 early crystals' static energies on the same structures. It differed by a mean 1.5% in r²SCAN+rVV10, but was always lower in rev-vdW-DF2: by 4 to 7% for compounds with carbon, and by up to 18% for halides.", "In small crystals, 680 eV (six tested) or finer grids (five) moved the static energies by 0.6% at most. Another 3 Å on the least vacuum and the mesh's least repeat (eleven) moved them by up to 0.3%, or 2% in SbI3. A larger cell for the vibrations moved six crystals' entropies by up to 1.6%, and their lowest optical modes by up to 7%, but in 39 whose first cell had forces of over 0.04 eV/Å it moved the entropy by up to 6%, and in 17 of those a low mode by 10 to 58%. ", "For a random 30 early molecules of over 35 atoms, a longer search of the gas's shapes, from another seed, gained at most 0.6 kJ/mol (0.3% of the static energy). "], "spin": {"net_unpaired_electrons": "0", "about": "No other spin of the crystal's own molecule was calculated. The monomer's spin was chosen separately."}, "sublimation": [{"change": "Cu2(C11H23N2O)2, crystal → Cu2(C11H23N2O)2, gas", "static_energy_kJ_per_mol": {"rev-vdW-DF2": 161.9, "r²SCAN-D4": 148.9, "r²SCAN+rVV10": 173.6, "PBE0-D4": 139.9, "range": "33.7 kJ/mol, 22% of their mean size"}, "enthalpy_at_298_K_kJ_per_mol": {"rev-vdW-DF2": 157.7, "r²SCAN-D4": 144.8, "r²SCAN+rVV10": 169.5, "PBE0-D4": 135.7, "range": "33.8 kJ/mol, 22% of their mean size"}, "entropy_at_298_K_and_1_bar_J_per_mol_K": 296, "zero_point_change_kJ_per_mol": -4.9}, {"change": "1/2 Cu2(C11H23N2O)2, crystal → CuC11H23N2O (the monomer), gas", "static_energy_kJ_per_mol": {"rev-vdW-DF2": 306.6, "r²SCAN-D4": 318.1, "r²SCAN+rVV10": 332.8, "PBE0-D4": 290.2, "range": "42.6 kJ/mol, 14% of their mean size"}, "enthalpy_at_298_K_kJ_per_mol": {"rev-vdW-DF2": 299.6, "r²SCAN-D4": 311.0, "r²SCAN+rVV10": 325.8, "PBE0-D4": 283.1, "range": "42.7 kJ/mol, 14% of their mean size"}, "entropy_at_298_K_and_1_bar_J_per_mol_K": 262, "zero_point_change_kJ_per_mol": -8.2}], "vapour_pressure_over_the_crystal": {"°C": [25, 125, 175, 225], "log10_Pa": {"r²SCAN-D4": [-4.9, 1.4, 3.5, 5.2], "r²SCAN+rVV10": [-9.2, -1.8, 0.7, 2.6], "PBE0-D4": [-3.3, 2.6, 4.6, 6.1]}, "K_at_which_it_is_133_Pa_(1_Torr)": {"rev-vdW-DF2": 451, "r²SCAN-D4": 413, "r²SCAN+rVV10": 485, "PBE0-D4": 387, "range": "98 K, 23% of their mean size"}, "share_of_the_molecules_there": {"Cu2(C11H23N2O)2": {"rev-vdW-DF2": 1.0, "r²SCAN-D4": 1.0, "r²SCAN+rVV10": 1.0, "PBE0-D4": 1.0}, "CuC11H23N2O (the monomer)": {"rev-vdW-DF2": 5.8e-19, "r²SCAN-D4": 1.5e-23, "r²SCAN+rVV10": 2.3e-19, "PBE0-D4": 2e-22}}}, "parts_of_the_first_static_energy_kJ_per_mol": {"parting_the_rigid_molecules_in_rev-vdW-DF2": 176.4, "their_relaxing_in_the_gas_in_rev-vdW-DF2": -14.5, "the_D4_term_of_r²SCAN-D4": 105.7, "the_D4_term_of_PBE0-D4": 167.9}, "in_rev-vdW-DF2": {"mean_bonds_Å": {"measured": {"Cu–N": 1.879, "Cu to Cu (bridged, and perhaps no bond)": 2.426}, "relaxed_crystal": {"Cu–N": 1.877, "Cu to Cu (bridged, and perhaps no bond)": 2.42}, "gas": {"Cu–N": 1.871, "Cu to Cu (bridged, and perhaps no bond)": 2.423}}, "crystal": {"density_g_per_cm3": 1.377, "short_contacts_between_molecules_Å": {"C···H": 2.78, "H···H": 2.25, "N···H": 2.84, "Cu···C": 3.8}, "lowest_optical_modes_at_Γ_cm-1": "25 28 29 33 33 38 41 42 42 42 43 43", "space_group": "Pbca", "hall_symbol": "-P 2ac 2ab", "cell_Å_and_degrees": [10.844, 18.205, 12.846, 90.0, 90.0, 90.0], "fractional_sites": "Cu 0.0144 0.5606 0.5366; O 0.2137 0.5536 0.2671; N 0.1131 0.5862 0.4221; N 0.9135 0.5312 0.6477; C 0.1338 0.5365 0.3471; C 0.0919 0.7187 0.4526; C 0.2868 0.6527 0.5020; C 0.8282 0.6539 0.6806; C 0.0091 0.6069 0.7835; C 0.0507 0.6327 0.1868; C 0.1617 0.5376 0.0817; C 0.2784 0.6457 0.1459; C 0.1800 0.6562 0.4242; C 0.8888 0.5859 0.7288; C 0.1729 0.5931 0.1705; H 0.1399 0.7720 0.4499; H 0.0125 0.7210 0.3993; H 0.0561 0.7107 0.5324; H 0.3385 0.7049 0.5031; H 0.2510 0.6423 0.5811; H 0.3508 0.6080 0.4819; H 0.8909 0.6804 0.6242; H 0.8049 0.6945 0.7413; H 0.7431 0.6386 0.6394; H 0.0576 0.5580 0.8133; H 0.0718 0.6343 0.7278; H 0.9918 0.6451 0.8485; H 0.0570 0.6764 0.2456; H 0.0235 0.6582 0.1126; H 0.9770 0.5941 0.2094; H 0.0822 0.5007 0.0921; H 0.1488 0.5674 0.0077; H 0.2467 0.5048 0.0746; H 0.3645 0.6149 0.1334; H 0.2575 0.6761 0.0740; H 0.2930 0.6859 0.2088; H 0.2194 0.6673 0.3469; H 0.8238 0.5625 0.7855"}, "gas": {"Cu2(C11H23N2O)2": {"search": "The learned potential OrbMol-v2 relaxed 40 shaken starts, with any groups turned, and no other isomer tried. DFT relaxed the shape that it has in the crystal's start, and the potential's lowest. The second ended lower, by 6.2 kJ/mol.", "ligand_atoms_at_bonding_distance": "Cu has 2 N (×2)", "dipole_D": 0.65, "symmetry_within_0.3_Å": {"symmetry_number": 2, "is_chiral": true}, "lowest_modes_cm-1": "12 20 25 27 29 35 55 57 67 75 80 83", "structure_Å": "Cu -0.722 0.009 0.881; Cu 0.814 -0.010 -0.993; O 1.798 -3.139 1.382; O -1.678 3.138 -1.529; N -0.042 -1.666 1.357; N -1.306 1.683 0.288; N 1.763 -1.360 -0.108; N -0.227 1.341 -1.765; C 1.160 -2.022 0.877; C -1.068 2.021 -0.989; C -1.851 -2.165 2.948; C -1.813 -3.216 0.657; C -0.257 3.241 1.869; C -2.506 2.217 2.368; C 3.068 -2.573 -1.794; C 3.940 -0.434 -0.764; C -0.021 0.387 -4.018; C 1.181 2.522 -3.390; C 3.651 -4.028 2.557; C 1.568 -3.463 3.827; C 3.004 -1.614 2.936; C -3.453 1.620 -2.389; C -4.027 3.492 -0.827; C -3.185 4.022 -3.125; C -0.965 -2.713 1.832; C -1.581 2.743 1.274; C 3.127 -1.708 -0.532; C -0.076 1.671 -3.190; C 2.499 -3.035 2.694; C -3.103 3.043 -1.958; H -2.535 -2.943 3.321; H -1.252 -1.790 3.792; H -2.459 -1.324 2.571; H -2.402 -2.386 0.231; H -1.169 -3.620 -0.140; H -2.507 -4.009 0.981; H 0.268 2.412 2.373; H -0.431 4.045 2.603; H 0.401 3.630 1.076; H -3.455 1.847 1.951; H -2.025 1.378 2.900; H -2.730 3.006 3.103; H 4.081 -2.839 -2.135; H 2.508 -3.500 -1.598; H 2.559 -2.028 -2.606; H 3.984 0.181 0.149; H 3.477 0.178 -1.558; H 4.967 -0.680 -1.074; H -0.930 -0.217 -3.875; H 0.843 -0.229 -3.713; H 0.084 0.620 -5.089; H 1.319 2.774 -4.454; H 2.072 1.972 -3.044; H 1.108 3.457 -2.814; H 4.338 -3.727 1.752; H 4.219 -4.083 3.498; H 3.261 -5.030 2.324; H 1.136 -4.454 3.625; H 2.141 -3.524 4.766; H 0.756 -2.738 3.972; H 2.170 -0.896 2.950; H 3.505 -1.575 3.915; H 3.729 -1.301 2.171; H -4.512 1.587 -2.686; H -3.310 0.909 -1.560; H -2.849 1.291 -3.246; H -4.017 2.777 0.006; H -5.060 3.559 -1.205; H -3.734 4.485 -0.455; H -2.870 5.025 -2.800; H -4.219 4.083 -3.498; H -2.534 3.706 -3.953; H -0.386 -3.566 2.215; H -2.062 3.595 0.771; H 3.614 -2.301 0.256; H -0.939 2.269 -3.520"}, "CuC11H23N2O (the monomer)": {"search": "The learned potential OrbMol-v2 relaxed 40 shaken starts, with its groups turned and its ligands swung about the metal. DFT relaxed the shape that it has in the crystal's start, and the potential's lowest. They ended within 0.3 kJ/mol.", "net_unpaired_electrons": 0, "ligand_atoms_at_bonding_distance": "Cu has 2 N", "dipole_D": 1.2, "symmetry_within_0.3_Å": {"symmetry_number": 1, "is_chiral": true}, "lowest_modes_cm-1": "22 37 61 67 78 84 100 116 125 186 204 219", "structure_Å": "Cu 1.310 -1.431 0.921; O -0.688 1.089 -0.946; N -0.261 -1.165 -0.272; N 1.046 0.510 0.530; C 0.019 0.149 -0.229; C -1.648 -3.013 -1.048; C 0.355 -2.254 -2.383; C 2.686 2.258 0.071; C 1.581 2.061 2.337; C -2.076 1.505 1.067; C -2.177 2.917 -1.022; C -3.109 0.585 -1.025; C -0.791 -1.819 -1.461; C 1.405 1.886 0.827; C -2.031 1.507 -0.459; H -2.048 -3.540 -1.928; H -2.491 -2.698 -0.414; H -1.039 -3.724 -0.464; H 0.958 -1.385 -2.689; H -0.028 -2.750 -3.289; H 1.016 -2.960 -1.851; H 3.507 1.584 0.366; H 2.989 3.294 0.292; H 2.534 2.160 -1.014; H 0.654 1.813 2.875; H 2.374 1.386 2.700; H 1.867 3.095 2.585; H -1.872 0.499 1.465; H -3.081 1.806 1.399; H -1.349 2.212 1.492; H -1.395 3.577 -0.621; H -3.160 3.333 -0.757; H -2.089 2.899 -2.119; H -3.028 -0.426 -0.602; H -3.035 0.526 -2.120; H -4.104 0.983 -0.768; H -1.416 -1.103 -2.024; H 0.598 2.557 0.476"}}}, "doubts": ["Some of these results are doubtful; see the notes after them."], "notes_on_the_results": {"doubts": ["Free Cu2(C11H23N2O)2 has 1 mode under 15 cm⁻¹ in size. Unless it's only a group's turning, such a mode swings too far in the harmonic model, and each may overstate the pressure two to four times."]}, "run_times": ["r²SCAN single point on a molecule, to choose its spin, in VASP (76 atoms): 74 s on 32 vCPUs (AMD EPYC).", "rev-vdW-DF2 relaxation of a crystal and its cell in VASP (304 atoms): 1,468 s on 32 vCPUs (AMD EPYC).", "rev-vdW-DF2 force constants of a crystal by finite differences in VASP, 12 runs (304 atoms): 1,866 to 3,382 s each on 32 vCPUs (AMD EPYC, Intel Xeon).", "phonons and free energies from the force constants, in Phonopy (304 atoms): 17 s on 4 vCPUs (AMD EPYC).", "single points on a crystal, up to r²SCAN+rVV10, in VASP (304 atoms): 1,233 s on 32 vCPUs (AMD EPYC).", "single points on a crystal, up to PBE0, in VASP (304 atoms): 13,156 s on 32 vCPUs (AMD EPYC).", "rev-vdW-DF2 single point on a molecule in its crystal's shape, in VASP (76 atoms): 180 s on 32 vCPUs (AMD EPYC).", "a search of a molecule's shapes, with the learned potential OrbMol-v2, 4 runs (38 to 76 atoms): 62 to 376 s each on 8 vCPUs (AMD EPYC, Intel Xeon).", "rev-vdW-DF2 relaxation of a molecule in VASP, 2 runs (76 atoms): 1,423 to 1,626 s each on 32 vCPUs (AMD EPYC, Intel Xeon).", "rev-vdW-DF2 force constants of a molecule by finite differences in VASP, 9 runs (76 atoms): 1,541 to 2,360 s each on 32 vCPUs (AMD EPYC, Intel Xeon).", "single points on a molecule, up to r²SCAN+rVV10, in VASP (76 atoms): 588 s on 32 vCPUs (AMD EPYC).", "single points on a molecule, up to PBE0, in VASP (76 atoms): 850 s on 32 vCPUs (AMD EPYC).", "r²SCAN single point on a molecule, to choose its spin, in VASP, 2 runs (38 atoms): 67 to 110 s each on 16 vCPUs (AMD EPYC, Intel Xeon).", "rev-vdW-DF2 relaxation of a molecule in VASP, 2 runs (38 atoms): 1,597 to 1,717 s each on 16 vCPUs (AMD EPYC).", "rev-vdW-DF2 force constants of a molecule by finite differences in VASP, 5 runs (38 atoms): 2,341 to 2,998 s each on 16 vCPUs (AMD EPYC).", "single points on a molecule, up to r²SCAN+rVV10, in VASP (38 atoms): 511 s on 16 vCPUs (AMD EPYC).", "single points on a molecule, up to PBE0, in VASP (38 atoms): 257 s on 16 vCPUs (AMD EPYC)."]}